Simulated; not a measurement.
{"formula": "Gd2B3C2", "space_group": "Cmmm", "property": "relaxed structure and formation energy", "method": {"name": "r²SCAN", "program": "dft", "known_error": "On alloys and other crystals with few anions or none in our tests, it missed measured formation enthalpies by 0.05 eV per atom and volumes by 1.5% on average. Its competing phases and elements may have used any of our builds. Put on one zero, their energies agreed within 0.13 meV per atom in nine of ten, but about one magnetic run in fifty ended in another state."}, "notes": ["A learned potential took the relaxation's first steps, and DFT finished it. No distortion of lower symmetry was looked for, except any that an order of spins or orbitals brings, so the crystal may be unstable against one.", "The hull is built from a list of measured and predicted phases of these elements, in the same method. Most of those were relaxed by a learned potential and then loosely by DFT, which in a few left the potential's cell as it was.", "The states at the Fermi level are averaged over about 0.1 eV.", "A label such as B1 counts that element's sites, in the structure's order.", "Our list of phases has no other structure of this formula, so none was compared.", "r²SCAN can choose the wrong magnetic order in a metal."], "structure": {"cell": {"a": 3.431, "b": 13.664, "c": 3.719}, "sites": [["Gd", "4i", 0, 0.1342, 0], ["B", "2c", 0.5, 0, 0.5], ["B", "4j", 0, 0.2828, 0.5], ["C", "4j", 0, 0.395, 0.5]], "relaxed_in": "r²SCAN", "before_relaxation": {"source": "a calculated one from the Materials Project", "space_group": "Cmmm", "cell": {"a": 3.423, "b": 13.676, "c": 3.726}, "sites": [["Gd", "4i", 0, 0.1345, 0], ["B", "2c", 0.5, 0, 0.5], ["B", "4j", 0, 0.283, 0.5], ["C", "4j", 0, 0.3951, 0.5]]}}, "values": {"formation_energy_eV_per_atom": -0.553, "energy_above_hull_meV_per_atom": 0, "cohesive_energy_eV_per_atom": 6.53, "band_gap_eV": 0.0, "states_at_fermi_level_per_eV_per_atom": 0.23, "unenhanced_sommerfeld_coefficient_mJ_per_K2_per_mol_of_atoms": 0.54, "density_g_per_cm3": 7.07, "volume_Å3_per_atom": 12.45, "magnetic_order": "antiferromagnetic", "kind_of_order_is_decided_in_this_method": true, "net_moment_μB_per_formula_unit": 0.0, "dimensions_of_bonding": 3, "is_polar": false, "nearest_neighbours_Å": {"B–C": 1.43, "Gd–C": 2.56}, "neighbours": {"Gd": "4 C at 2.56 Å, 10 B (2 at 2.75, 4 at 2.77 and 4 at 3.12 Å) and 7 Gd at 3.43 to 3.72 Å", "B1": "2 C at 1.43 Å (180° apart) and 8 Gd at 3.12 Å", "B2": "1 C at 1.53 Å, 2 B at 1.94 Å and 6 Gd (2 at 2.75 and 4 at 2.77 Å)", "C": "2 B at 1.43 and 1.53 Å (180° apart) and 4 Gd at 2.56 Å"}, "lowest_mixture_of_other_formulas": [{"formula": "Gd2BC2", "space_group": "I4/mmm", "share_of_atoms": 0.429, "formation_energy_eV_per_atom": -0.519, "structure_is_from": "Alexandria"}, {"formula": "GdB4", "space_group": "P4/mbm", "share_of_atoms": 0.286, "formation_energy_eV_per_atom": -0.646, "structure_is_from": "the Materials Project"}, {"formula": "GdB2C2", "space_group": "P4/mbm", "share_of_atoms": 0.286, "formation_energy_eV_per_atom": -0.514, "structure_is_from": "the Materials Project"}], "energy_above_that_mixture_meV_per_atom": 0}, "notes_on_the_results": {"notes": ["Through its 4 C, Gd shares edges with 4 Gd, and corners with 4 Gd (Gd–C–Gd 162°). That count leaves out B.", "The formation energy is relative to ferromagnetic hcp Gd, α-rhombohedral B and graphite.", "The relaxed crystal is itself among the listed phases, one from the Materials Project, and the Materials Project or the COD lists a sample in its space group.", "Its electrons could fill whole bands, but these overlap the next by at least 1.57 eV."]}, "run_times": {"relaxation_and_ground_state": ["r²SCAN single point, 4 runs (7 atoms, spin-polarised): from 6 s (144 k-points) to 17 s (540 k-points, light settings) on 4 vCPUs (AMD EPYC), summing to 49 s.", "r²SCAN single point, 13 runs (spin-polarised): from 6 s (14 atoms, 270 k-points, light settings) to 16 s (14 atoms, 540 k-points) on 16 vCPUs (AMD EPYC), summing to 1.9 min.", "r²SCAN relaxation, 3 runs (spin-polarised): from 12 s (7 atoms, 450 k-points, 7 steps) to 22 s (14 atoms, 540 k-points, 5 steps) on 16 vCPUs, summing to 46 s.", "r²SCAN single point with band energies (14 atoms, 540 k-points, bands at 231 k-points, spin-polarised): 22 s on 16 vCPUs (AMD EPYC).", "Together these used 52 vCPU-minutes."]}}